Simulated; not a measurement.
{"formula": "Zr2TiPd4P4", "space_group": "Pm", "property": "band gap", "method": {"name": "HSE06, without phonons or spin–orbit coupling", "program": "dft", "known_error": "In our tests HSE06 closed several narrow gaps, of up to 0.3 eV, and an optical one of 0.75 eV. A zero can also be false where the real crystal has a lower symmetry."}, "values": {"band_gap_eV": 0.0}, "structure": {"cell": {"a": 6.389, "b": 3.77, "c": 7.444, "beta": 91}, "sites": [["Zr", "1a", 0, 0, 0], ["Zr", "1b", 0.0741, 0.5, 0.3724], ["Ti", "1a", 0.5011, 0, 0.8594], ["Pd", "1a", 0.3955, 0, 0.2577], ["Pd", "1a", 0.8846, 0, 0.6249], ["Pd", "1b", 0.1833, 0.5, 0.7447], ["Pd", "1b", 0.6795, 0.5, 0.1255], ["P", "1a", 0.31, 0, 0.5701], ["P", "1a", 0.7884, 0, 0.3098], ["P", "1b", 0.2959, 0.5, 0.0564], ["P", "1b", 0.764, 0.5, 0.8082]], "relaxed_in": "r²SCAN", "starting_structure": "a calculated one from the Open Quantum Materials Database"}, "ground_state": {"method": "r²SCAN", "program": "dft", "energy_above_hull_meV_per_atom": 25, "band_gap_eV": 0.0, "magnetic_order": "none"}, "notes_on_the_results": {"notes": ["The valence and conduction bands overlap, by at least 0.30 eV."]}, "run_times": {"this_property": ["HSE06 single point with band energies (11 atoms, 105 k-points, bands at 16 k-points): 34 s on 16 vCPUs (AMD EPYC)."]}}